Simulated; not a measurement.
{"formula": "MoTe2", "space_group": "P2_1/m", "property": "Bader charges", "method": {"name": "r²SCAN+rVV10, with Bader's analysis of the density", "program": "our DFT code", "known_error": "In our tests on over 100 crystals, our DFT code's and VASP's mean charges of an element differed by 0.01 e in the median, and by about 0.3 e at most, in perchlorates, where our DFT code's match a calculation with all the electrons."}, "notes": ["A Bader charge is not an oxidation state: in a salt it's usually smaller, and in an alloy it also counts how the atoms share the space.", "Our own script averages the atoms' charges, and gives any maximum of the density on a bond between two like atoms of a non-metal or metalloid to those atoms.", "Electrons between the atoms, as in an electride, count as an atom's unless the density has a maximum there.", "The values leave out spin–orbit coupling."], "values": {"mean_charges_e": {"Mo": 0.65, "Te": -0.32}, "mean_basin_volumes_Å3": {"Mo": 15.4, "Te": 31.4}}, "structure": {"cell": {"a": 6.322, "b": 3.494, "c": 14.17, "beta": 92.65}, "sites": [["Mo", "2e", 0.1791, 0.25, 0.4929], ["Mo", "2e", 0.6807, 0.25, 0.0074], ["Te", "2e", 0.0838, 0.25, 0.1022], ["Te", "2e", 0.4078, 0.25, 0.8548], ["Te", "2e", 0.5615, 0.25, 0.3977], ["Te", "2e", 0.9356, 0.25, 0.6451]], "relaxed_in": "r²SCAN+rVV10", "starting_structure": "a calculated one from the Materials Project"}, "ground_state": {"method": "r²SCAN+rVV10", "program": "our DFT code", "energy_above_hull_meV_per_atom": 15, "magnetic_order": "none"}, "notes_on_the_results": {"notes": ["The remaining notes are on the crystal's structure and ground state.", "The crystal lies 15 meV per atom above another structure of this formula, a measured one (COD 9009147) in space group P6_3/mmc."]}, "run_times": {"this_property": ["Our DFT code, r²SCAN+rVV10 single point with Bader charges (12 atoms, 288 k-points): 16 s on 16 vCPUs (AMD EPYC)."]}}